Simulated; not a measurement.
{"formula": "LiCO2Br", "space_group": "Pmmn", "property": "band gap", "method": {"name": "HSE06, without phonons or spin–orbit coupling, but for the values that name the coupling", "program": "dft", "known_error": "In our tests on crystals other than halides to which it gave 4 to 6 eV, HSE06 missed 14 measured band gaps by 0.4 eV on average, nearly always too narrow, and 28 edges of absorption by as much, either way."}, "notes": ["Coordinates of k are in the reciprocal axes of the conventional cell."], "structure": {"origin_choice": 2, "cell": {"a": 4.983, "b": 5.242, "c": 6.595}, "sites": [["Li", "2a", 0.25, 0.25, 0.1072], ["C", "2b", 0.25, 0.75, 0.6142], ["O", "4f", 0.5173, 0.25, 0.3862], ["Br", "2b", 0.25, 0.75, 0.0997]], "relaxed_in": "r²SCAN+rVV10", "starting_structure": "a calculated one from the Alexandria database"}, "values": {"band_gap_eV": 5.64, "gap_type": "direct", "valence_top_at": "Γ", "conduction_bottom_at": "Γ", "least_direct_gap_eV": 5.64, "band_gap_with_spin_orbit_eV": 5.57}, "ground_state": {"method": "r²SCAN+rVV10", "program": "dft", "energy_above_hull_meV_per_atom": 47, "band_gap_eV": 4.86, "magnetic_order": "none"}, "notes_on_the_results": {"notes": ["The valence bands are as high at the zone-boundary point k = (0, 0, 0.5), to within 0.01 eV.", "The gap with spin–orbit coupling is HSE06's, less the 0.07 eV that the coupling takes from the gap in r²SCAN on this structure.", "The remaining notes are on the crystal's structure and ground state.", "The crystal's relaxation began in space group P2_1/m with 10 atoms in the primitive cell, and ended within 0.03 Å of the higher symmetry of space group Pmmn."]}, "run_times": {"this_property": ["HSE06 single point with band energies (10 atoms, 36 k-points, bands at 8 k-points): 12 s on 16 vCPUs (Intel Xeon).", "r²SCAN single point, 2 runs (10 atoms): 7 s (60 k-points) and 11 s (200 k-points) on 4 vCPUs (Intel Xeon).", "r²SCAN single point with band energies (10 atoms, 60 k-points, bands at 127 k-points): 8 s on 16 vCPUs (Intel Xeon).", "r²SCAN single point with band energies (10 atoms, 60 k-points, bands at 36 k-points): 13 s on 4 vCPUs (Intel Xeon).", "r²SCAN+SOC single point with band energies (10 atoms, 60 k-points, with a search for the band edges over many further k-points): 9 s on 16 vCPUs (Intel Xeon).", "Together these used 9.8 vCPU-minutes.", "Of these, the runs added for a study of the band edges with spin–orbit coupling (methods run: r²SCAN, r²SCAN+SOC) used 6.6 vCPU-minutes.", "A calculation may also rest on runs that weren't added for it."]}}